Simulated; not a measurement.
{"formula": "FeRhIr4", "space_group": "Pmmm", "property": "plasma frequency and Fermi velocity", "method": {"name": "r²SCAN", "program": "The DFT code and BoltzTraP2 26.3.1", "known_error": "In our tests on 28 metals, its plasma frequencies missed the measured ones by 13% in the median and were mostly too high, most of all in the magnets Fe and FeSn, at 1.7 and 2.6 times the measured."}, "notes": ["BoltzTraP2 interpolated the bands from 2795 irreducible k-points. The sums over the Fermi surface are at 300 K, without spin–orbit coupling. The plasma frequency is Drude's, unscreened. All electrons are taken to have one mean free path λ, which isn't calculated. Correlations that make electrons heavier are left out.", "These are the figures of the magnetic order that is given, and can change much with that order.", "The remaining notes are on the crystal's structure and ground state.", "r²SCAN puts the magnetic metals Cr, Fe and Co too low in energy beside many of their compounds, so one that has been made can seem unstable, most of all where that element is among its competing phases.", "r²SCAN can give a metal moments that are too large, or that the real one lacks, and can choose the wrong order."], "structure": {"cell": {"a": 2.707, "b": 3.791, "c": 8.069}, "sites": [["Fe", "1a", 0, 0, 0], ["Rh", "1h", 0.5, 0.5, 0.5], ["Ir", "2q", 0, 0, 0.3287], ["Ir", "2t", 0.5, 0.5, 0.1628]], "relaxed_in": "r²SCAN", "starting_structure": "a calculated one from the Alexandria database"}, "values": {"plasma_frequency_eV": 5.89, "rms_fermi_velocity_1e5_m_per_s": 4.52, "resistivity_times_mean_free_path_1e-16_ohm_m2": 7.09, "lowest_plasma_frequency_eV": 4.69, "highest_plasma_frequency_eV": 7.43, "resistivity_times_mean_free_path_along_best_axis_1e-16_ohm_m2": 4.89, "resistivity_times_mean_free_path_along_worst_axis_1e-16_ohm_m2": 10.1, "spin_polarisation_of_current_percent": 5}, "ground_state": {"method": "r²SCAN", "program": "dft", "energy_above_hull_meV_per_atom": 47, "magnetic_order": "ferromagnetic"}, "notes_on_the_results": {"notes": ["The plasma frequency is 7.43 eV along a, 5.18 along b and 4.69 along c, with a root mean square of 5.89.", "The resistivity times λ is 4.89 × 10⁻¹⁶ Ω m² along a, 8.31 along b and 10.1 along c, with a harmonic mean of 7.09.", "The mean plasma frequency is 4.26 eV for the majority spin and 4.07 eV for the minority spin, which add in squares. In these sums the two spins have 0.42 and 0.48 states per eV and atom, with root-mean-square velocities of 4.76 and 4.29 × 10⁵ m/s. With one relaxation time, the current's spin polarisation is 5%, in favour of the majority spin."]}, "run_times": {"this_property": ["r²SCAN single point with band energies, 12 runs (6 atoms, 1,120 k-points, spin-polarised): from 16 s (bands at 165 k-points) to 24 s (bands at 320 k-points) on 16 vCPUs (AMD EPYC), summing to 3.8 min.", "BoltzTraP2, band interpolation and Boltzmann transport, 4 runs (6 atoms): from 11 s (20 bands, 165 irreducible k-points) to 98 s (21 bands, 2,795 irreducible k-points) on 4 vCPUs (AMD EPYC), summing to 2.8 min.", "Together these used 72 vCPU-minutes."]}}